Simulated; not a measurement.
{"formula": "CsCr3S5", "space_group": "C2/m", "property": "refractive index and optical absorption", "method": {"name": "r²SCAN by independent particles, moved to HSE06's gap, without excitons, local fields, phonons or spin–orbit coupling", "program": "dft", "known_error": "We have no test on magnets, and in our tests on 54 other crystals with direct gaps over 1.2 eV, it missed the refractive index measured below the gap by 3% on average."}, "notes": ["In a magnet one shift for all transitions is crude, and those within an ion's own shell, which colour many such crystals, are missing.", "HSE06 can open a false gap in a magnetic chalcogenide, pnictide or intermetallic compound of V, Cr, Fe, Co or Ni that is really a metal, or make a real gap far too wide: in one of our tests three times the measured one.", "The onsets share the error of HSE06's gap. In our tests on 44 magnetic insulators of 3d metals, HSE06 missed the measured gap, mostly an edge of absorption, by 0.7 eV on average, and was usually too wide.", "Coordinates of k are in the reciprocal axes of the conventional cell.", "The remaining notes are on the crystal's structure and ground state.", "r²SCAN can choose the wrong magnetic order, or give one to a crystal that really has none."], "caution": "The crystal's structure or ground state is in some doubt; see the notes after the results.", "values": {"refractive_index_at_long_wavelengths": 2.78, "electronic_permittivity": 7.72, "refractive_index_at_589_nm": 3.29, "refractive_index_at_589_nm_by_polarisation": {"along a": 3.14, "perpendicular to the ab plane": 3.26, "along b": 3.45}, "birefringence_at_long_wavelengths": 0.17, "birefringence_at_589_nm": 0.307, "abbe_number": null, "onset_of_direct_absorption_at_1_per_μm_eV": 2.23, "onset_above_band_gap_eV": 0.18, "onset_of_direct_absorption_at_10_per_μm_eV": 2.4, "direct_absorption_at_589_nm_per_μm": 0, "efficiency_of_an_ideal_solar_cell_0.5_μm_thick_by_direct_absorption_percent": 17.1}, "structure": {"cell": {"a": 19.909, "b": 3.558, "c": 12.259, "beta": 122.92}, "sites": [["Cs", "4i", 0.2465, 0, 0.3405], ["Cr", "2a", 0, 0, 0], ["Cr", "2c", 0, 0, 0.5], ["Cr", "4i", 0.336, 0, 0.1098], ["Cr", "4i", 0.4902, 0, 0.7369], ["S", "4i", 0.0783, 0, 0.8988], ["S", "4i", 0.0841, 0, 0.4098], ["S", "4i", 0.2409, 0, 0.8841], ["S", "4i", 0.4241, 0, 0.8496], ["S", "4i", 0.4256, 0, 0.349]], "relaxed_in": "r²SCAN", "starting_structure": "a calculated one from the Open Quantum Materials Database"}, "ground_state": {"method": "r²SCAN", "program": "dft", "energy_above_hull_meV_per_atom": 0, "magnetic_order": "ferrimagnetic"}, "notes_on_the_results": {"notes": ["Every transition is moved up by 0.70 eV, which makes the least direct gap 2.12 eV, as in HSE06. The band gap in HSE06 is 2.05 eV, and without a phonon or the flip of a spin nothing is absorbed between the two.", "The transition across r²SCAN's least direct gap, at a point near k = (0.72, 0.17, −0.74), is weak: its Kane energy 2|p|²/m is 0.02 eV, as a mean over polarisations. The first transition at that point whose mean Kane energy is 1 eV or more lies 0.59 eV higher.", "The polarisations' onsets lie close together: their spread, from where one reaches 1 per μm to where all do, is 0.08 eV.", "Up to 9 eV, the mean ε₂, smoothed by 0.1 eV, has peaks of 7.3 at 2.9 eV, 7.7 at 3.6 eV and 8.2 at 4.9 eV.", "The mean index rises by 0.5872 from 656 to 486 nm, for an Abbe number of 3.9, which doesn't count, since the crystal absorbs at or near those wavelengths.", "Sunlight (AM1.5G) offers 13.6 mA/cm² above the band gap of 2.05 eV, of which a film 500 nm thick on a mirror, with no reflection at its front, absorbs 10.6 by direct transitions. With only the radiative loss of a perfect absorber with that gap, a film's efficiency would be 17.1%.", "The remaining notes are on the crystal's structure and ground state.", "Without a U, the gap in r²SCAN of a compound with moments on an open d shell can be several times too narrow."]}, "run_times": {"this_property": ["HSE06 single point with band energies (18 atoms, 24 k-points, bands at 4 k-points, spin-polarised): 65 s on 16 vCPUs (Intel Xeon).", "r²SCAN single point with independent-particle optics (18 atoms, 135 k-points, 184 bands, k·p interpolation between the k-points, spin-polarised): 55 s on 16 vCPUs (AMD EPYC).", "r²SCAN single point with independent-particle optics (18 atoms, 135 k-points, 1 k-point for the optics, 56 empty bands, spin-polarised): 92 s on 16 vCPUs (Intel Xeon).", "Together these used 57 vCPU-minutes."]}}